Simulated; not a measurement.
{"series": "Ions by the loss of X from AlMeX2, in the gas", "what_changes": "the ligand X", "about": "These values are gathered from the members' own records, and the series may have further members that aren't given here. A pair of members is compared in the methods that have both. The methods disagree on it if two put it in opposite orders, each by more than any stated margin, and it's otherwise too close to tell if one is within that margin. Signs are counted likewise. A percentage is null where the mean size is within the margin. Agreement between methods doesn't show that they're right.", "quantities": [{"quantity": "the threshold at 0 K of dissociative attachment, with the electron on what is lost, in eV", "methods_and_checks": ["A threshold is the least energy that an electron has to bring for the parts at rest, with no barrier or resonance calculated, and a negative one means that the step gives out energy. Single points in PySCF, in a triple-zeta basis with diffuse functions (quadruple zeta for CCSD(T)), on ωB97X-D3(BJ) structures, with a shared spin–orbit shift and, unless the value is vertical, zero-point energy. A member may never have been made. Each ion has the lowest form that any start reached. Other isomers weren't searched for, and may lie lower. Thresholds of attachment aren't checked against measurements."], "members": [{"member": "e⁻ + AlH2Me → AlHMe + H⁻ (X = H)", "ωB97M-V": 2.91, "PBE0-D3(BJ)": 2.81, "r²SCAN-D4": 2.75, "B2GP-PLYP-D3(BJ)": 3.02, "CCSD(T)": 2.9}, {"member": "e⁻ + AlMeF2 → AlMeF + F⁻ (X = F)", "ωB97M-V": 3.5, "PBE0-D3(BJ)": 3.32, "r²SCAN-D4": 3.38, "B2GP-PLYP-D3(BJ)": 3.42, "CCSD(T)": 3.52}, {"member": "e⁻ + AlMeCl2 → AlMeCl + Cl⁻ (X = Cl)", "ωB97M-V": 1.59, "PBE0-D3(BJ)": 1.45, "r²SCAN-D4": 1.46, "B2GP-PLYP-D3(BJ)": 1.54, "CCSD(T)": 1.59}, {"member": "e⁻ + AlMeBr2 → AlMeBr + Br⁻ (X = Br)", "ωB97M-V": 1.14, "PBE0-D3(BJ)": 1.01, "r²SCAN-D4": 0.99, "B2GP-PLYP-D3(BJ)": 1.1, "CCSD(T)": 1.11}, {"member": "e⁻ + AlMeI2 → AlMeI + I⁻ (X = I)", "ωB97M-V": 0.61, "PBE0-D3(BJ)": 0.52, "r²SCAN-D4": 0.46, "B2GP-PLYP-D3(BJ)": 0.62, "CCSD(T)": 0.58}, {"member": "e⁻ + AlMe(NH2)2 → AlMe(NH2) + NH2⁻ (X = NH2, amido)", "ωB97M-V": 4.04, "PBE0-D3(BJ)": 3.86, "r²SCAN-D4": 3.82, "B2GP-PLYP-D3(BJ)": 3.93, "CCSD(T)": 3.91}, {"member": "e⁻ + AlMe(NMe2)2 → AlMe(NMe2) + NMe2⁻ (X = NMe2, dimethylamido)", "ωB97M-V": 3.54, "PBE0-D3(BJ)": 3.29, "r²SCAN-D4": 3.19, "B2GP-PLYP-D3(BJ)": 3.45, "CCSD(T)": 3.47}, {"member": "e⁻ + AlMe(OH)2 → AlMe(OH) + OH⁻ (X = OH, hydroxo)", "ωB97M-V": 3.89, "PBE0-D3(BJ)": 3.72, "r²SCAN-D4": 3.72, "B2GP-PLYP-D3(BJ)": 3.78, "CCSD(T)": 3.81}, {"member": "e⁻ + AlMe(OMe)2 → AlMe(OMe) + OCH3⁻ (X = OMe, methoxo)", "ωB97M-V": 3.49, "PBE0-D3(BJ)": 3.25, "r²SCAN-D4": 3.23, "B2GP-PLYP-D3(BJ)": 3.43, "CCSD(T)": 3.47}], "agreement": {"margin": 0.05, "all methods": {"on_each_member's_sign": {"agree": 9, "disagree": 0}, "on_each_pair's_order": {"agree": 33, "disagree": 0, "too_close_to_tell": 3}}, "PBE0-D3(BJ) against ωB97M-V": {"on_each_member's_sign": {"agree": 9, "disagree": 0}, "on_each_pair's_order": {"agree": 33, "disagree": 0, "too_close_to_tell": 3}, "mean_difference": -0.164, "mean_absolute_difference_as_percent_of_the_mean_size": 6.0, "mean_absolute_difference_in_changes_between_members_as_percent_of_their_mean_size": 4.5}, "r²SCAN-D4 against ωB97M-V": {"on_each_member's_sign": {"agree": 9, "disagree": 0}, "on_each_pair's_order": {"agree": 33, "disagree": 0, "too_close_to_tell": 3}, "mean_difference": -0.19, "mean_absolute_difference_as_percent_of_the_mean_size": 6.9, "mean_absolute_difference_in_changes_between_members_as_percent_of_their_mean_size": 5.6}, "B2GP-PLYP-D3(BJ) against ωB97M-V": {"on_each_member's_sign": {"agree": 9, "disagree": 0}, "on_each_pair's_order": {"agree": 33, "disagree": 0, "too_close_to_tell": 3}, "mean_difference": -0.0467, "mean_absolute_difference_as_percent_of_the_mean_size": 2.7, "mean_absolute_difference_in_changes_between_members_as_percent_of_their_mean_size": 5.2}, "CCSD(T) against ωB97M-V": {"on_each_member's_sign": {"agree": 9, "disagree": 0}, "on_each_pair's_order": {"agree": 33, "disagree": 0, "too_close_to_tell": 3}, "mean_difference": -0.0389, "mean_absolute_difference_as_percent_of_the_mean_size": 1.6, "mean_absolute_difference_in_changes_between_members_as_percent_of_their_mean_size": 3.7}}}, {"quantity": "the threshold at 0 K of dissociative ionisation, in eV", "methods_and_checks": ["A threshold is the least energy that an electron has to bring for the parts at rest, with no barrier or resonance calculated, and a negative one means that the step gives out energy. Single points in PySCF, in a triple-zeta basis with diffuse functions (quadruple zeta for CCSD(T)), on ωB97X-D3(BJ) structures, with a shared spin–orbit shift and, unless the value is vertical, zero-point energy. A member may never have been made. Each ion has the lowest form that any start reached. Other isomers weren't searched for, and may lie lower. The check that follows covers only the members that are marked as within it. On 16 measured thresholds of dissociative ionisation (of halomethanes, three hydrides and three carbonyls), ωB97M-V is off by a mean of 0.25 eV (2.1%), which passes the limit of 3% that was set beforehand, as do its trends."], "members": [{"member": "e⁻ + AlH2Me → AlHMe⁺ + H + 2 e⁻ (X = H)", "ωB97M-V": 10.12, "PBE0-D3(BJ)": 10.07, "r²SCAN-D4": 10.17, "B2GP-PLYP-D3(BJ)": 10.08, "CCSD(T)": 10.21}, {"member": "e⁻ + AlMeCl2 → AlMeCl⁺ + Cl + 2 e⁻ (X = Cl)", "ωB97M-V": 12.0, "PBE0-D3(BJ)": 12.0, "r²SCAN-D4": 12.09, "B2GP-PLYP-D3(BJ)": 11.96, "CCSD(T)": 12.06}, {"member": "e⁻ + AlMeBr2 → AlMeBr⁺ + Br + 2 e⁻ (X = Br)", "ωB97M-V": 11.1, "PBE0-D3(BJ)": 11.19, "r²SCAN-D4": 11.28, "B2GP-PLYP-D3(BJ)": 11.14, "CCSD(T)": 11.23}, {"member": "e⁻ + AlMeI2 → AlMeI⁺ + I + 2 e⁻ (X = I)", "ωB97M-V": 10.14, "PBE0-D3(BJ)": 10.26, "r²SCAN-D4": 10.27, "B2GP-PLYP-D3(BJ)": 10.17, "CCSD(T)": 10.21}, {"member": "e⁻ + AlMe(NH2)2 → AlMe(NH2)⁺ + NH2 + 2 e⁻ (X = NH2, amido)", "ωB97M-V": 10.94, "PBE0-D3(BJ)": 10.86, "r²SCAN-D4": 10.88, "B2GP-PLYP-D3(BJ)": 10.93, "CCSD(T)": 11.05}, {"member": "e⁻ + AlMe(NMe2)2 → AlMe(NMe2)⁺ + NMe2 + 2 e⁻ (X = NMe2, dimethylamido)", "ωB97M-V": 10.12, "PBE0-D3(BJ)": 10.01, "r²SCAN-D4": 9.98, "B2GP-PLYP-D3(BJ)": 10.11, "CCSD(T)": 10.25}, {"member": "e⁻ + AlMe(OH)2 → AlMe(OH)⁺ + OH + 2 e⁻ (X = OH, hydroxo)", "ωB97M-V": 12.04, "PBE0-D3(BJ)": 11.97, "r²SCAN-D4": 12.07, "B2GP-PLYP-D3(BJ)": 12.07, "CCSD(T)": 12.19}, {"member": "e⁻ + AlMe(OMe)2 → AlMe(OMe)⁺ + OCH3 + 2 e⁻ (X = OMe, methoxo)", "ωB97M-V": 11.2, "PBE0-D3(BJ)": 11.1, "r²SCAN-D4": 11.15, "B2GP-PLYP-D3(BJ)": 11.25, "CCSD(T)": 11.39}], "agreement": {"margin": 0.05, "all methods": {"on_each_member's_sign": {"agree": 8, "disagree": 0}, "on_each_pair's_order": {"agree": 23, "disagree": 1, "too_close_to_tell": 4}}, "PBE0-D3(BJ) against ωB97M-V": {"on_each_member's_sign": {"agree": 8, "disagree": 0}, "on_each_pair's_order": {"agree": 23, "disagree": 1, "too_close_to_tell": 4}, "mean_difference": -0.025, "mean_absolute_difference_as_percent_of_the_mean_size": 0.7, "mean_absolute_difference_in_changes_between_members_as_percent_of_their_mean_size": 10.8}, "r²SCAN-D4 against ωB97M-V": {"on_each_member's_sign": {"agree": 8, "disagree": 0}, "on_each_pair's_order": {"agree": 23, "disagree": 1, "too_close_to_tell": 4}, "mean_difference": 0.0288, "mean_absolute_difference_as_percent_of_the_mean_size": 0.8, "mean_absolute_difference_in_changes_between_members_as_percent_of_their_mean_size": 13.9}, "B2GP-PLYP-D3(BJ) against ωB97M-V": {"on_each_member's_sign": {"agree": 8, "disagree": 0}, "on_each_pair's_order": {"agree": 24, "disagree": 0, "too_close_to_tell": 4}, "mean_difference": 0.00625, "mean_absolute_difference_as_percent_of_the_mean_size": 0.3, "mean_absolute_difference_in_changes_between_members_as_percent_of_their_mean_size": 4.5}, "CCSD(T) against ωB97M-V": {"on_each_member's_sign": {"agree": 8, "disagree": 0}, "on_each_pair's_order": {"agree": 24, "disagree": 0, "too_close_to_tell": 4}, "mean_difference": 0.116, "mean_absolute_difference_as_percent_of_the_mean_size": 1.1, "mean_absolute_difference_in_changes_between_members_as_percent_of_their_mean_size": 5.5}}}, {"quantity": "the threshold at 0 K of dissociative attachment, with the electron on what remains, in eV", "methods_and_checks": ["A threshold is the least energy that an electron has to bring for the parts at rest, with no barrier or resonance calculated, and a negative one means that the step gives out energy. Single points in PySCF, in a triple-zeta basis with diffuse functions (quadruple zeta for CCSD(T)), on ωB97X-D3(BJ) structures, with a shared spin–orbit shift and, unless the value is vertical, zero-point energy. A member may never have been made. Each ion has the lowest form that any start reached. Other isomers weren't searched for, and may lie lower. Thresholds of attachment aren't checked against measurements."], "members": [{"member": "e⁻ + AlH2Me → AlHMe⁻ + H (X = H)", "ωB97M-V": 2.7, "PBE0-D3(BJ)": 2.56, "r²SCAN-D4": 2.66, "B2GP-PLYP-D3(BJ)": 2.71, "CCSD(T)": 2.62}, {"member": "e⁻ + AlMeCl2 → AlMeCl⁻ + Cl (X = Cl)", "ωB97M-V": 3.59, "PBE0-D3(BJ)": 3.56, "r²SCAN-D4": 3.71, "B2GP-PLYP-D3(BJ)": 3.61, "CCSD(T)": 3.53}, {"member": "e⁻ + AlMeBr2 → AlMeBr⁻ + Br (X = Br)", "ωB97M-V": 2.66, "PBE0-D3(BJ)": 2.75, "r²SCAN-D4": 2.9, "B2GP-PLYP-D3(BJ)": 2.78, "CCSD(T)": 2.67}, {"member": "e⁻ + AlMeI2 → AlMeI⁻ + I (X = I)", "ωB97M-V": 1.66, "PBE0-D3(BJ)": 1.82, "r²SCAN-D4": 1.89, "B2GP-PLYP-D3(BJ)": 1.83, "CCSD(T)": 1.66}, {"member": "e⁻ + AlMe(NH2)2 → AlMe(NH2)⁻ + NH2 (X = NH2, amido)", "ωB97M-V": 3.72, "PBE0-D3(BJ)": 3.57, "r²SCAN-D4": 3.58, "B2GP-PLYP-D3(BJ)": 3.73, "CCSD(T)": 3.62}, {"member": "e⁻ + AlMe(NMe2)2 → AlMe(NMe2)⁻ + NMe2 (X = NMe2, dimethylamido)", "ωB97M-V": 2.93, "PBE0-D3(BJ)": 2.79, "r²SCAN-D4": 2.75, "B2GP-PLYP-D3(BJ)": 3.01, "CCSD(T)": 2.91}, {"member": "e⁻ + AlMe(OH)2 → AlMe(OH)⁻ + OH (X = OH, hydroxo)", "ωB97M-V": 4.49, "PBE0-D3(BJ)": 4.35, "r²SCAN-D4": 4.45, "B2GP-PLYP-D3(BJ)": 4.55, "CCSD(T)": 4.46}, {"member": "e⁻ + AlMe(OMe)2 → AlMe(OMe)⁻ + OCH3 (X = OMe, methoxo)", "ωB97M-V": 3.8, "PBE0-D3(BJ)": 3.62, "r²SCAN-D4": 3.69, "B2GP-PLYP-D3(BJ)": 3.93, "CCSD(T)": 3.84}], "agreement": {"margin": 0.05, "all methods": {"on_each_member's_sign": {"agree": 8, "disagree": 0}, "on_each_pair's_order": {"agree": 23, "disagree": 2, "too_close_to_tell": 3}}, "PBE0-D3(BJ) against ωB97M-V": {"on_each_member's_sign": {"agree": 8, "disagree": 0}, "on_each_pair's_order": {"agree": 24, "disagree": 0, "too_close_to_tell": 4}, "mean_difference": -0.0663, "mean_absolute_difference_as_percent_of_the_mean_size": 4.0, "mean_absolute_difference_in_changes_between_members_as_percent_of_their_mean_size": 13.4}, "r²SCAN-D4 against ωB97M-V": {"on_each_member's_sign": {"agree": 8, "disagree": 0}, "on_each_pair's_order": {"agree": 24, "disagree": 2, "too_close_to_tell": 2}, "mean_difference": 0.01, "mean_absolute_difference_as_percent_of_the_mean_size": 4.3, "mean_absolute_difference_in_changes_between_members_as_percent_of_their_mean_size": 18.7}, "B2GP-PLYP-D3(BJ) against ωB97M-V": {"on_each_member's_sign": {"agree": 8, "disagree": 0}, "on_each_pair's_order": {"agree": 27, "disagree": 0, "too_close_to_tell": 1}, "mean_difference": 0.075, "mean_absolute_difference_as_percent_of_the_mean_size": 2.3, "mean_absolute_difference_in_changes_between_members_as_percent_of_their_mean_size": 7.0}, "CCSD(T) against ωB97M-V": {"on_each_member's_sign": {"agree": 8, "disagree": 0}, "on_each_pair's_order": {"agree": 27, "disagree": 0, "too_close_to_tell": 1}, "mean_difference": -0.03, "mean_absolute_difference_as_percent_of_the_mean_size": 1.3, "mean_absolute_difference_in_changes_between_members_as_percent_of_their_mean_size": 5.5}}}]}